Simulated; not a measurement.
{"film": "amorphous InGaZnO₄ of low density (5.53 g/cm³)", "defect": "one H in an oxygen vacancy", "method": "Plane-wave PAW DFT in VASP 6.6.1, with the potentials In_d, Ga_d_GW, Zn, O and H, at 450 eV, in a periodic amorphous cell of about 72 metal atoms, made self-consistent at the one k-point (¼, ¼, ¼). Each run begins with a rough one in PBEsol, which in a charged cell gives a BRMIX warning, as it starts from neutral atoms. Every run is a single point at a structure that r²SCAN relaxed in our DFT code, in a cell that a learned potential had quenched. A defect's structure is a minimum from a search about one site. It needn't be the lowest there, nor its charge the stable one. The cell has one defect for about 100 O, and a uniform background cancels any charge. Its O are matched to the perfect film's by the least movement, which also names any vacant site, and a distance from the defect is from the nearest of that site and its H. r²SCAN and LAK are meta-GGAs, and HSE06 is a screened hybrid. A hyperfine coupling, as ESR or ENDOR sees it, is between the cell's one unpaired electron and a nucleus, with the atoms at rest, scalar relativity and no spin–orbit coupling. It has an isotropic (Fermi contact) part and a dipolar one, and its principal values include both. The core's polarisation is included for O, and left out for the metals. The nuclear g-factors are 5.586 for ¹H, −0.758 for ¹⁷O, 1.231 for ¹¹⁵In, 1.344 for ⁶⁹Ga and 0.350 for ⁶⁷Zn, from PySCF's table. An atom's spin is that within its own sphere, so the atoms' spins add up to less than one, and H's small sphere holds only about 37% of a neutral H atom's. The spread is the share of the atoms over which the spin lies, by the participation ratio of their spins' sizes. The pattern's standard deviation is that in field of all the ESR lines together, resolved splittings included, from the couplings of all the cell's In, Ga and H, taken as those isotopes, over all directions, at a g of 2 and in a much greater field. It isn't one line's width, and where one nucleus gives most of it, ESR may see separate lines. In, Ga and Zn count as bonded to O within 2.65, 2.35 and 2.5 Å, and to H within 2.45, 2.2 and 2.25, and H to O within 1.3.", "film's_making": "The film is modelled by 8 cubic, periodic and stoichiometric cells of 168 atoms, with no surface and no hydrogen of their own. A learned potential cooled each from a melt, at 10 K/ps from 1,900 to 700 K, in a swollen box that it then released, which left it less dense, with wider voids. r²SCAN relaxed the cells to zero pressure, though a cube keeps a shear stress of about 1 GPa, and aged them: it put a vacancy (neutral, and +2) or a proton at each O, or a hydride beside each metal atom, relaxed, undid that and relaxed again, and kept any form that was over 0.04 eV lower with no O–O or metal–metal bond. A wider search can still find lower ones. A sputtered or ALD film isn't made so, and its structure may differ.", "known_errors": "Such a form is almost never the stable one, and many sites have none. Of about 2,100, 99% lay over the mean of the two neighbouring charges in HSE06, and a neutral H atom by 1.7 to 3.2 eV. In eight small radicals in r²SCAN, each element's largest principal values were on average within 3% of those of PySCF with all electrons. In another, whose spin lies in a p orbital of O, r²SCAN's isotropic part there was 50% too large, and HSE06's 4%. At a Zn with spin in its d shell, the core's term that is left out can exceed the isotropic coupling. In six defects' cells in r²SCAN, four k-points moved the largest isotropic coupling by at most 3%, though in three the gap closed, so a larger cell, which wasn't tried, might not hold the electron so. LAK's and HSE06's values are at r²SCAN's structure, and would differ at their own. No second code has repeated a film.", "lab_check": "Against the largest principal values at ten nuclei, of interstitial Zn in ZnSe, H in CaF₂, muonium in MgO and the radicals ZnH, GaO and InO, HSE06's median miss was 5%, with eight within 30%, which passes our bars of 15% and three quarters. r²SCAN's was 5%, and LAK's 6%. But the only Ga and In among them, in GaO and InO, were 46 and 68% too small in HSE06, 30 and 44% in r²SCAN, and 10 and 12% in LAK. We found no measured coupling of a vacancy, or in a film.", "series": "Hyperfine couplings: single H atoms in oxygen vacancies in amorphous InGaZnO₄ of low density (5.53 g/cm³)", "cell": {"name": "cell 8, site 85", "atoms_with_no_defect": "In24 Ga24 Zn24 O96", "side_Å": 13.19, "film's_density_g/cm³": 5.53}, "charge": "0", "hydrogen_is": "H on metal", "metals_about_the_vacant_site_in_the_perfect_film": "In2Zn", "atoms_within_4_Å_of_the_defect_or_described_below,_by_their_numbers_in_this_cell,_xyz_in_Å": "the vacant site: -1.51 0.47 1.34; H 167: 0.00 0.00 0.00; Zn 57: 0.84 1.01 1.16; Zn 63: 0.95 0.38 -1.44; In 15: -2.21 -1.45 1.17; In 21: -2.31 2.18 0.43; O 153: 2.41 0.86 -0.11; O 130: -0.18 2.69 1.01; O 152: -1.66 1.56 -1.47; O 72: -0.42 -2.01 2.21; O 94: 1.43 -2.65 -0.12; O 115: 0.70 -1.03 -2.78; O 135: -4.08 -1.03 2.22; O 81: -1.56 -2.73 -0.44; O 149: -3.65 -0.96 -0.57; In 4: 0.07 -2.70 -1.77; O 116: 1.23 0.68 3.06; O 124: -3.56 2.98 2.37; O 108: 1.16 1.84 -2.74; O 136: -3.31 0.91 4.37; Zn 61: -2.96 0.29 -1.99; Zn 69: 0.87 -1.24 3.43; Ga 30: 0.63 -3.28 1.40; O 127: -4.66 1.84 0.11; Ga 26: 3.54 -0.21 0.91; O 118: -0.50 -0.51 4.97; O 162: 2.87 -1.43 2.26; Ga 37: 0.67 3.94 -0.12; In 12: -5.36 -0.26 0.54; In 0: -0.86 2.73 -2.99", "about_this_form": ["This form is a minimum in r²SCAN, but not in HSE06. Relaxing it in HSE06 in our DFT code led to another structure, with a move of 1.8 Å and a formation energy about 0.7 eV lower. All values here, HSE06's included, are at r²SCAN's structure.", "In r²SCAN this form's highest filled level lies over the conduction edge or within 0.3 eV of it, so in a larger cell the band may take its electrons."], "electrons": "one more than O²⁻, OH⁻, H⁻ and H₂ need", "spin's_spread": {"r²SCAN": 0.052, "LAK": 0.05, "HSE06": 0.043}, "atom_with_the_most_spin_in_its_sphere": {"r²SCAN": "In 21", "LAK": "In 21", "HSE06": "In 21"}, "nuclei,_which_are_any_H_and_the_atoms_with_the_most_spin_or_contact_density": [{"nucleus": "¹H of atom 167", "neighbours_(and_how_many_O_each_metal_has)": "Zn at 1.75 Å (3 O), Zn at 1.77 Å (3 O); nearest O at 2.56 and 2.71 Å", "spin_in_s,_p_and_d": {"r²SCAN": "0.018 0.000 0.000", "LAK": "0.017 0.000 0.000", "HSE06": "0.015 0.000 0.000"}, "isotropic_coupling_MHz": {"r²SCAN": 70.7, "LAK": 66.2, "HSE06": 57.7}, "principal_values_MHz": {"r²SCAN": [68.4, 69.1, 74.7], "LAK": [63.8, 64.6, 70.2], "HSE06": [55.0, 55.7, 62.4]}}, {"nucleus": "¹¹⁵In of atom 21", "neighbours": "O at 2.07, 2.10, 2.27, 2.39 and 2.44 Å; nearest metal Zn at 3.14 Å", "from_the_defect_Å": 2.1, "in_the_perfect_film": "O at 2.07, 2.07, 2.11, 2.28, 2.39 and 2.48 Å; nearest metal Zn at 3.10 Å", "moved_from_there_Å": 0.04, "spin_in_s,_p_and_d": {"r²SCAN": "0.108 0.059 0.003", "LAK": "0.112 0.064 0.001", "HSE06": "0.123 0.059 0.005"}, "isotropic_coupling_MHz": {"r²SCAN": 3338, "LAK": 3197, "HSE06": 3503}, "principal_values_MHz": {"r²SCAN": [3276, 3280, 3460], "LAK": [3130, 3134, 3327], "HSE06": [3436, 3441, 3633]}}, {"nucleus": "¹¹⁵In of atom 15", "neighbours": "O at 2.14, 2.15, 2.18, 2.25 and 2.31 Å; nearest metal Ga at 3.13 Å", "from_the_defect_Å": 2.06, "in_the_perfect_film": "O at 2.05, 2.17, 2.18, 2.21, 2.24 and 2.42 Å; nearest metal Ga at 3.12 Å", "moved_from_there_Å": 0.09, "spin_in_s,_p_and_d": {"r²SCAN": "0.046 0.030 0.005", "LAK": "0.049 0.033 0.005", "HSE06": "0.051 0.030 0.006"}, "isotropic_coupling_MHz": {"r²SCAN": 1416, "LAK": 1337, "HSE06": 1444}, "principal_values_MHz": {"r²SCAN": [1381, 1383, 1484], "LAK": [1298, 1300, 1413], "HSE06": [1406, 1408, 1517]}}, {"nucleus": "¹⁷O of atom 152", "neighbours_(and_how_many_O_each_metal_has)": "Zn at 1.89 Å (4 O), In at 2.08 Å (6 O), In at 2.10 Å (5 O)", "from_the_defect_Å": 2.71, "in_the_perfect_film": "Zn at 1.89 Å (4 O), In at 2.06 Å (6 O), In at 2.11 Å (6 O)", "moved_from_there_Å": 0.02, "spin_in_s,_p_and_d": {"r²SCAN": "0.004 0.035 0.000", "LAK": "0.004 0.037 0.000", "HSE06": "0.005 0.036 0.000"}, "isotropic_coupling_MHz": {"r²SCAN": -37.1, "LAK": -37.8, "HSE06": -39.4}, "principal_values_MHz": {"r²SCAN": [-29.9, -30.4, -51.0], "LAK": [-30.9, -31.4, -51.1], "HSE06": [-32.0, -32.3, -53.8]}}, {"nucleus": "¹⁷O of atom 124", "neighbours_(and_how_many_O_each_metal_has)": "Ga at 1.83 Å (4 O), In at 2.16 Å (5 O), In at 2.33 Å (6 O), In at 2.44 Å (5 O)", "from_the_defect_Å": 3.4, "in_the_perfect_film": "Ga at 1.83 Å (4 O), In at 2.16 Å (5 O), In at 2.29 Å (6 O), In at 2.48 Å (6 O)", "moved_from_there_Å": 0.03, "spin_in_s,_p_and_d": {"r²SCAN": "0.005 0.027 0.000", "LAK": "0.005 0.031 0.000", "HSE06": "0.005 0.027 0.000"}, "isotropic_coupling_MHz": {"r²SCAN": -47.3, "LAK": -47.2, "HSE06": -47.4}, "principal_values_MHz": {"r²SCAN": [-41.8, -42.0, -58.1], "LAK": [-41.5, -41.7, -58.6], "HSE06": [-41.8, -42.0, -58.4]}}, {"nucleus": "¹¹⁵In of atom 0", "neighbours": "O at 2.08, 2.16, 2.17, 2.22, 2.27 and 2.30 Å; nearest metal Zn at 3.01 Å", "from_the_defect_Å": 4.14, "in_the_perfect_film": "O at 2.06, 2.16, 2.18, 2.24, 2.30 and 2.30 Å; nearest metal Zn at 3.00 Å", "moved_from_there_Å": 0.02, "spin_in_s,_p_and_d": {"r²SCAN": "0.005 0.003 0.001", "LAK": "0.005 0.003 0.001", "HSE06": "0.005 0.003 0.001"}, "isotropic_coupling_MHz": {"r²SCAN": 159, "LAK": 134, "HSE06": 145}, "principal_values_MHz": {"r²SCAN": [156, 156, 165], "LAK": [130, 131, 140], "HSE06": [141, 142, 152]}}, {"nucleus": "¹¹⁵In of atom 12", "neighbours": "O at 2.08, 2.16, 2.21, 2.25, 2.25 and 2.35 Å; nearest metal Ga at 3.09 Å", "from_the_defect_Å": 4.0, "in_the_perfect_film": "O at 2.08, 2.13, 2.23, 2.24, 2.25 and 2.36 Å; nearest metal Ga at 3.09 Å", "moved_from_there_Å": 0.02, "spin_in_s,_p_and_d": {"r²SCAN": "0.002 -0.001 0.000", "LAK": "0.002 -0.001 0.000", "HSE06": "0.002 -0.001 0.000"}, "isotropic_coupling_MHz": {"r²SCAN": 73.0, "LAK": 52.7, "HSE06": 64.4}, "principal_values_MHz": {"r²SCAN": [72.7, 73.0, 73.2], "LAK": [52.5, 52.7, 53.0], "HSE06": [64.3, 64.4, 64.6]}}], "ESR_pattern's_standard_deviation_mT": {"whole": {"r²SCAN": 372.8, "LAK": 356.1, "HSE06": 389.4}, "without_the_nucleus_that_adds_most": {"r²SCAN": 146.9, "LAK": 138.3, "HSE06": 149.4}}, "run_times": ["r²SCAN single point with spin, and hyperfine couplings, in VASP (168 atoms): 2,974 s on 16 vCPUs (AMD EPYC).", "LAK single point with spin, and hyperfine couplings, in VASP (168 atoms): 2,283 s on 16 vCPUs (AMD EPYC).", "HSE06 single point with spin, and hyperfine couplings, in VASP (168 atoms): 3,818 s on 32 vCPUs (AMD EPYC)."]}